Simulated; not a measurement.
{"formula": "TlInP2Se6", "space_group": "P-1", "property": "electric field gradients and quadrupole couplings", "method": {"name": "r²SCAN+rVV10", "program": "dft", "known_error": "In our tests on 74 crystals, 83 quadrupole couplings of various elements lay typically 10% from the measured ones, and within 25% four times in five, though small ones can be far off."}, "notes": ["The gradients are for atoms at rest. Vzz is the tensor's principal value of largest size. A coupling is the size of eQVzz/h, for the isotope's tabulated quadrupole moment Q (Stone, IAEA, INDC(NDS)-0833, 2021). A site's number counts its element's sites in the structure's order.", "Spin–orbit coupling is left out, which can move the gradients at and beside Tl and In. In our tests it moved some heavy elements' by next to nothing, and Bi's in Bi₂Se₃ by over half.", "We haven't compared a gradient at Tl with measurement, so the known error doesn't cover it.", "The remaining notes are on the crystal's structure and ground state.", "The gap in r²SCAN+rVV10 is typically 20 to 30% too narrow, by our tests."], "caution": "Some of these results are doubtful; see the notes after them.", "structure": {"cell": {"a": 6.47, "b": 7.585, "c": 12.169, "alpha": 100.61, "beta": 93.65, "gamma": 113.3}, "sites": [["Tl", "2i", 0.185, 0.3244, 0.0385], ["In", "2i", 0.293, 0.0689, 0.5919], ["P", "2i", 0.0689, 0.6562, 0.2958], ["P", "2i", 0.1996, 0.9485, 0.2458], ["Se", "2i", 0.0545, 0.2848, 0.5383], ["Se", "2i", 0.0944, 0.9788, 0.7758], ["Se", "2i", 0.2003, 0.5556, 0.8321], ["Se", "2i", 0.3292, 0.9146, 0.0897], ["Se", "2i", 0.3585, 0.5775, 0.3152], ["Se", "2i", 0.4685, 0.1587, 0.3898]], "relaxed_in": "r²SCAN+rVV10", "starting_structure": "a measured one from the Crystallography Open Database"}, "values": {"sites": {"Tl": {"Vzz_1e21_V_per_m2": -7.71, "asymmetry": 0.68}, "In": {"Vzz_1e21_V_per_m2": -2.24, "asymmetry": 0.75, "Vzz_axis": "at 28° to its shortest bond (to Se)", "isotope": "115In", "quadrupole_coupling_size_MHz": 41.8, "highest_NQR_line_MHz": 6.64}, "P1": {"Vzz_1e21_V_per_m2": 2.25, "asymmetry": 0.87}, "P2": {"Vzz_1e21_V_per_m2": 2.06, "asymmetry": 1.0}, "Se1": {"Vzz_1e21_V_per_m2": 34.6, "asymmetry": 0.08}, "Se2": {"Vzz_1e21_V_per_m2": 42.0, "asymmetry": 0.76}, "Se3": {"Vzz_1e21_V_per_m2": 48.0, "asymmetry": 0.1}, "Se4": {"Vzz_1e21_V_per_m2": 47.5, "asymmetry": 0.06}, "Se5": {"Vzz_1e21_V_per_m2": 41.9, "asymmetry": 0.73}, "Se6": {"Vzz_1e21_V_per_m2": 34.8, "asymmetry": 0.22}}}, "ground_state": {"method": "r²SCAN+rVV10", "program": "dft", "energy_above_hull_meV_per_atom": 0, "magnetic_order": "none"}, "notes_on_the_results": {"notes": ["By Löwdin's projections, In's p orbital along the axis of Vzz holds 0.56 electrons, and the two across it 0.54 each on average. These counts move charge from anions to cations, so they compare only between sites with like neighbours, and to about 0.03 electron. In our tests an imbalance of under 0.2 electron followed the gradient poorly.", "Where the asymmetry is near 1, Vzz's sign and axis say little."]}, "run_times": {"this_property": ["r²SCAN+rVV10 single point with electric field gradients (20 atoms, 90 k-points): 30 s on 16 vCPUs (AMD EPYC).", "r²SCAN+rVV10 single point (20 atoms, 90 k-points): 38 s on 16 vCPUs (AMD EPYC).", "Together these used 18 vCPU-minutes."]}}